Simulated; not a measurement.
{"property": "core-level binding energies and their shifts (XPS)", "surface": "Ir(111), with a quarter layer of O in fcc hollows (2×2)", "species": "SiMe3(OH) (hydroxytrimethylsilane), adsorbed whole. Its O is bonded to 1 Ir of the surface. It donates 1 hydrogen bond.", "structure_from": "r²SCAN+rVV10 in our DFT code relaxed it, after a search with a learned potential. It's the lowest structure found in which the adsorbate stays whole, and its reactions, which may lead lower, weren't searched for. In that functional it lies at -1.23 eV from the clean slab and the free adsorbate.", "series": ["Core levels after adsorption of trimethylsilyl compounds, Me3SiX, on Ir(111), with a quarter layer of O in fcc hollows (2×2), changing the group X"], "slab": "The slab was cut from the bulk crystal, with 4 atomic layers. The lowest 2 are held at the bulk's places. Here its cell has 64 Ir, 5 O, Si, 3 C and 10 H in all, on 1.02 nm², which makes 0.98 of the added species per nm².", "definition": "A binding energy is the energy that takes one electron out of that atom's core shell, with the other electrons relaxed and the nuclei held, as in the main line of an X-ray photoelectron spectrum (XPS). It counts from the Fermi level. For a shift from a gas, the clean face's work function is added. A shift is this line less the other, so that a positive one is a higher binding energy. Its initial-state part is the change in the depth of the shell's Kohn–Sham level without a hole, and its final-state part is the rest, which is negative where the hole is better screened. Satellites, multiplets and vibrations are left out.", "method": "Plane-wave PAW DFT in VASP 6.6.1, in r²SCAN, RPBE and PBEsol, all on that one structure, with a cutoff of 450 eV, real-space projectors, Gaussian smearing of 0.15 eV, a shifted 3×3 mesh, and the Coulomb kernel cut off across the vacuum. The PAW files are Ir, O, Si_GW, C and H. Each energy is the difference of two self-consistent total energies, with and without the hole (ΔSCF). The hole is spherical and has no spin, and the rest of the core is frozen. The runs have no spin. The electron goes to the Fermi level. Our own classical correction, for a charge and its mirror image with the calculated dipole, takes out the repulsion of the hole's periodic images. Charges are Bader's, from critic2, and count the hole's own. They're only a rough guide to a shift, since a hole makes its atom's basin swell, and the border between two atoms of one element moves easily. So a species' gain of Bader electrons overstates what the hole draws from the slab, most of all where its atom is bonded to the surface. A bond here is a distance within about 0.4 Å of the sum of two covalent radii.", "scale": "The calculation gives only differences, so each functional is made to match one measured line of each element, which no shift depends on: Si 2p3/2 at 107.1 eV in SiH4 gas (our estimate from the 107.3 eV that Ozaki et al., 2016 give for Si 2p, which we take for the doublet's centre); O 1s at 539.9 eV in H2O gas (as given by Ozaki et al., 2016); C 1s at 290.84 eV in CH4 gas (as given by Wang and Chong, 2025); Ir 4f7/2 at 60.8 eV from the Fermi level in iridium (as given by the X-Ray Data Booklet).", "known_errors": "Our lab check was on faces of metals, clean and with atoms or small molecules. r²SCAN missed 19 measured shifts of the substrate's own top atoms by 0.07 eV on average, or 20% of their mean size (RPBE by 0.06 eV and PBEsol by 0.06 eV), and by 0.1 at most, and had the right sign in 15 of the 15 of 0.2 eV or more. It missed 34 binding energies by 0.20 eV on average, or 0.05% (RPBE by 0.26 eV and PBEsol by 0.27 eV), and by 0.7 at most. In a change of those from one species or surface to another it missed by 0.29 eV, or 23% of the changes' mean size. That met our own marks. It had no case like this one, with such a species on this sort of substrate, so these values' errors may be larger. On the molecules by which we chose the PAW files, r²SCAN's shifts differed on average from those of all-electron PySCF, whose whole core relaxes, by 0.18 eV for Si (7%; 6 molecules; 0.11 eV in the final-state part alone), 0.03 eV for O (2%; 8 molecules; 0.05 eV in the final-state part alone) and 0.05 eV for C (1%; 10 molecules; 0.03 eV in the final-state part alone). No all-electron calculation has tested the frozen core of Ir. In tests on Al, Cu or Ru, a line moved by 0.02 eV on average and 0.07 at most with the holes twice as far apart, at the same coverage (6 holes, in PBEsol); by 0.01 eV on average and 0.02 at most with a finer k-mesh (6 holes, in PBEsol); by 0.04 eV on average and 0.14 at most with a cutoff of 600 eV and exact projectors (6 holes, in r²SCAN). At the top of a tall species the holes' distance moved one by 0.11 eV. No thicker slab of a metal was tested. No shift of a surface species from a free molecule was checked against measurements, and such a one also has the error of the face's vacuum level. The lines are for this coverage, and include the field of the species in the other cells. In three PBEsol tests outside metals, a quarter of the coverage moved a line by 0.14 to 0.37 eV, or 14 to 27% of the species' change to the vacuum level. A line also depends on its structure: bonds 0.02 Å shorter moved one molecule's Hf 4f by 0.22 eV.", "substrate": {"about": "Its own lines are of a hole in a supercell of 64 atoms of the bulk crystal, at the slab's calculated lattice. The scales' crystals have lattices of their own, so even a pure metal's line can differ a little from the one that sets its scale.", "binding_energy_eV": {"Ir 4f7/2": {"r²SCAN": 60.81, "RPBE": 60.81, "PBEsol": 60.81}}, "clean_face's_work_function_eV": {"r²SCAN": 5.71, "RPBE": 5.47, "PBEsol": 5.73}, "work_function_with_the_species_in_r²SCAN_eV": 4.66}, "lines": [{"line": "Si 2p3/2", "atom": "Si1", "which_is": "Si in SiMe3(OH), bonded to O and 3 C", "atoms_like_it_with_itself": 1, "bond_lengths_ang": {"O": [1.71], "C": [1.85, 1.86, 1.86]}, "height_over_the_clean_face's_outermost_heavy_atom_ang": 2.5, "binding_energy_eV": {"r²SCAN": 100.79, "RPBE": 100.86, "PBEsol": 100.74}, "shifts": [{"from": "free SiMe3(OH)'s Si bonded to O and 3 C", "eV": {"r²SCAN": 0.03, "RPBE": -0.06, "PBEsol": 0.01}, "initial-state_part_in_r²SCAN_eV": 1.6, "final-state_part_in_r²SCAN_eV": -1.57}], "in_r²SCAN": {"bader_charge_without_and_with_the_hole_e": [2.88, 2.21], "species'_gain_of_bader_electrons_with_the_hole": 0.26, "correction_for_the_hole's_images_already_included_eV": -0.26}}, {"line": "O 1s", "atom": "O2", "which_is": "O in SiMe3(OH), bonded to H and Si, and to Ir of the surface", "atoms_like_it_with_itself": 1, "bond_lengths_ang": {"H": [0.97], "Si": [1.71], "surface Ir": [2.2]}, "hydrogen_bonds": ["donated to O, 2.09 Å from the H"], "height_over_the_clean_face's_outermost_heavy_atom_ang": 1.0, "binding_energy_eV": {"r²SCAN": 532.13, "RPBE": 532.13, "PBEsol": 532.15}, "shifts": [{"from": "free SiMe3(OH)'s O bonded to H and Si", "eV": {"r²SCAN": -0.29, "RPBE": -0.43, "PBEsol": -0.26}, "initial-state_part_in_r²SCAN_eV": 2.58, "final-state_part_in_r²SCAN_eV": -2.87}], "in_r²SCAN": {"bader_charge_without_and_with_the_hole_e": [-1.39, -0.91], "species'_gain_of_bader_electrons_with_the_hole": 0.3, "correction_for_the_hole's_images_already_included_eV": -0.08}}, {"line": "C 1s", "atom": "C3", "which_is": "C in SiMe3(OH), bonded to 3 H and Si", "atoms_like_it_with_itself": 3, "bond_lengths_ang": {"H": [1.09, 1.09, 1.09], "Si": [1.85]}, "height_over_the_clean_face's_outermost_heavy_atom_ang": 2.3, "binding_energy_eV": {"r²SCAN": 283.68, "RPBE": 283.84, "PBEsol": 283.72}, "shifts": [{"from": "free SiMe3(OH)'s C bonded to 3 H and Si", "eV": {"r²SCAN": -0.47, "RPBE": -0.52, "PBEsol": -0.46}, "initial-state_part_in_r²SCAN_eV": 1.16, "final-state_part_in_r²SCAN_eV": -1.63}], "in_r²SCAN": {"bader_charge_without_and_with_the_hole_e": [-0.75, -1.44], "species'_gain_of_bader_electrons_with_the_hole": 0.2, "range_of_the_like_atoms'_initial-state_shifts_from_this_one_eV": [-0.05, 0.13], "correction_for_the_hole's_images_already_included_eV": -0.24}}, {"line": "Ir 4f7/2", "atom": "Ir4", "which_is": "surface Ir bonded to 9 Ir, and to O of the species", "atoms_like_it_with_itself": 1, "bond_lengths_ang": {"Ir": "2.70 to 2.74", "species O": [2.2]}, "height_over_the_clean_face's_outermost_heavy_atom_ang": -1.2, "binding_energy_eV": {"r²SCAN": 60.46, "RPBE": 60.45, "PBEsol": 60.47}, "shifts": [{"from": "the substrate's own line", "eV": {"r²SCAN": -0.35, "RPBE": -0.36, "PBEsol": -0.33}, "initial-state_part_in_r²SCAN_eV": -0.36, "final-state_part_in_r²SCAN_eV": 0.01}], "in_r²SCAN": {"bader_charge_without_and_with_the_hole_e": [0.14, -0.03], "correction_for_the_hole's_images_already_included_eV": 0.0}}], "agreement_of_the_functionals": {"shifts_whose_sign_they_agree_on": 3, "shifts_whose_sign_they_disagree_on": 0, "other_shifts_within_0.1_eV_of_zero_in_one_or_more": 1, "their_mean_span": "0.08 eV, or 29% of the shifts' mean size"}, "clean_face's_top_atoms'_binding_energies_in_r²SCAN_eV": ["O bonded to 3 Ir, 0.0 Å deep: 530.22", "Ir bonded to O and 9 Ir, 1.2 Å deep: 60.71", "Ir bonded to 9 Ir, 1.3 Å deep: 60.08", "Ir bonded to 12 Ir, 3.4 Å deep: 60.88"], "structure": {"about": "In Å, with z along the outward normal. The atoms with lines are numbered, and the rest of the species and the slab's nearest atoms follow.", "cell_ang": [[10.844, 0.0, 0.0], [-5.422, 9.391, 0.0], [0.0, 0.0, 23.0]], "atoms": ["Si1 0.00 0.00 0.00", "O2 -0.84 -0.03 -1.49", "C3 1.45 -1.14 -0.14", "Ir4 -0.55 -0.12 -3.67", "C 0.46 1.76 0.37", "H 0.88 1.84 1.37", "H -0.41 2.41 0.32", "H 1.20 2.13 -0.34", "H 1.15 -2.12 -0.52", "H 1.89 -1.28 0.85", "H 2.23 -0.74 -0.80", "C -1.27 -0.64 1.21", "H -0.86 -0.65 2.22", "H -2.16 -0.01 1.22", "H -1.57 -1.65 0.95", "H -1.72 0.36 -1.43", "O -3.23 1.42 -2.43", "O 2.15 1.45 -2.45", "Ir -0.55 -1.67 -5.88", "Ir 0.79 0.66 -5.88", "Ir -1.91 0.66 -5.90", "Ir 0.86 -2.45 -3.67", "Ir 2.17 -0.18 -3.67", "Ir 0.75 2.28 -3.67", "Ir -1.98 -2.45 -3.67", "Ir -1.86 2.28 -3.68", "Ir -3.29 -0.19 -3.68", "O -0.56 -3.24 -2.45", "Ir 3.46 -2.44 -3.66"]}, "run_times": ["the ground state of a slab in VASP, in PBEsol and then RPBE and then r²SCAN (83 atoms): 2,809 s on 16 vCPUs (Intel Xeon).", "a core hole of a slab in VASP, in PBEsol and then RPBE and then r²SCAN, 4 runs (83 atoms): 1,556 to 2,814 s each on 16 vCPUs (AMD EPYC, Intel Xeon)."]}